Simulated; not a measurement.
{"formula": "Sr2SiO4", "space_group": "Pnma", "property": "refractive index and optical absorption", "method": {"name": "r²SCAN by independent particles, moved to HSE06's gap, without excitons, local fields, phonons or spin–orbit coupling", "program": "dft", "known_error": "In our tests on 54 crystals with direct gaps over 1.2 eV, it missed the refractive index measured below the gap by 3% on average, while Abbe numbers were about a quarter too high, and absorption near the edge was often only half the measured."}, "notes": ["The onsets share the error of HSE06's gap. In our tests on 19 crystals other than halides to which it gave over 6 eV, HSE06 missed the measured gap, mostly an edge of absorption, by 0.65 eV on average, and was usually too narrow.", "The remaining notes are on the crystal's structure and ground state.", "A real form can lie above another if it is made at high pressure or temperature. DFT can also misrank two forms, as r²SCAN puts rutile above anatase, and hcp Co above bcc.", "The gap in r²SCAN is typically 20 to 30% too narrow, by our tests."], "caution": "The crystal's structure or ground state is in some doubt; see the notes after the results.", "structure": {"cell": {"a": 7.076, "b": 5.601, "c": 9.82}, "sites": [["Sr", "4c", 0.0038, 0.25, 0.1965], ["Sr", "4c", 0.3449, 0.25, 0.9253], ["Si", "4c", 0.2788, 0.25, 0.5795], ["O", "4c", 0.0072, 0.25, 0.9259], ["O", "4c", 0.1844, 0.25, 0.426], ["O", "8d", 0.1982, 0.012, 0.6549]], "relaxed_in": "r²SCAN", "starting_structure": "a calculated one from the Materials Project"}, "values": {"refractive_index_at_long_wavelengths": 1.73, "electronic_permittivity": 3.01, "refractive_index_at_589_nm": 1.75, "refractive_index_at_589_nm_by_polarisation": {"along a": 1.77, "along b": 1.74, "along c": 1.74}, "birefringence_at_long_wavelengths": 0.032, "birefringence_at_589_nm": 0.033, "abbe_number": 59, "onset_of_direct_absorption_at_1_per_μm_eV": 6.74, "onset_above_band_gap_eV": 0.5, "onset_of_direct_absorption_at_10_per_μm_eV": 7.47, "direct_absorption_at_589_nm_per_μm": 0, "efficiency_of_an_ideal_solar_cell_0.5_μm_thick_by_direct_absorption_percent": 0.0}, "measured": ["Measured: refractive index 1.756 (orthorhombic, at 589 nm, greatest principal value).", "Measured: refractive index 1.7275 (orthorhombic, at 589 nm, least principal value).", "Measured: refractive index 1.732 (orthorhombic, at 589 nm, middle principal value)."], "ground_state": {"method": "r²SCAN", "program": "dft", "energy_above_hull_meV_per_atom": 6, "magnetic_order": "none"}, "notes_on_the_results": {"notes": ["Every transition is moved up by 0.91 eV, which makes the least direct gap 6.24 eV, as in HSE06. That is also its band gap.", "The transition across r²SCAN's least direct gap, at Γ, is forbidden or nearly so: its Kane energy 2|p|²/m is under 0.01 eV. The first transition at that point whose mean Kane energy is 1 eV or more lies 0.76 eV higher.", "Direct absorption that is under 1 per μm, but can still matter in a thick piece, begins at the least direct gap of 6.24 eV.", "Some polarisation reaches 1 per μm at 6.56 eV, and at 7.20 eV all of them do, a spread of 0.64 eV. By axis, it is first reached at 7.20 eV along a, 6.56 eV along b and 6.80 eV along c.", "Up to 13 eV, the mean ε₂, smoothed, has a peak of 4.3 at 9.5 eV.", "The remaining notes are on the crystal's structure and ground state.", "The crystal lies 6 meV per atom above another structure of this formula, one from the Materials Project in space group P2_1/c."]}, "run_times": {"this_property": ["HSE06 single point with band energies (28 atoms, 18 k-points, bands at 1 k-point): 87 s on 16 vCPUs (AMD EPYC).", "r²SCAN single point with independent-particle optics, 2 runs (28 atoms, 54 k-points): 36 s (1 k-point for the optics, 93 empty bands) and 17 min (124 empty bands) on 4 vCPUs (AMD EPYC).", "Together these used 93 vCPU-minutes."]}}